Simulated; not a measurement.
{"formula": "NaYTe2", "space_group": "R-3m", "property": "refractive index and optical absorption", "method": {"name": "r²SCAN+rVV10 by independent particles, moved to HSE06's gap, without excitons, local fields, phonons or spin–orbit coupling", "program": "dft", "known_error": "In our tests on 54 crystals with direct gaps over 1.2 eV, it missed the refractive index measured below the gap by 3% on average, while Abbe numbers were about a quarter too high, and absorption near the edge was often only half the measured."}, "notes": ["If p, d or f levels of Te form a band edge, spin–orbit coupling mixes them, which can shrink the spread between polarisations.", "The onsets share the error of HSE06's gap. In our tests on 150 semiconductors to which it gave 1 to 4 eV, HSE06 missed the measured gap by 0.3 eV on average, and was up to about 1 eV too narrow in ionic ones.", "The remaining notes are on the crystal's structure and ground state.", "The gap in r²SCAN+rVV10 is typically 20 to 30% too narrow, by our tests.", "With spin–orbit coupling a gap in r²SCAN+rVV10 is usually too narrow, so it needn't be nearer the real one than the gap without."], "caution": "Some of these results are doubtful; see the notes after them.", "structure": {"cell": {"a": 4.402, "c": 22.268}, "sites": [["Na", "3a", 0, 0, 0], ["Y", "3b", 0, 0, 0.5], ["Te", "6c", 0, 0, 0.2452]], "relaxed_in": "r²SCAN+rVV10", "starting_structure": "a calculated one, made by putting other elements into a structure from the Materials Project or the Crystallography Open Database and relaxing it with the learned potential PET-OMat"}, "values": {"refractive_index_at_long_wavelengths": 2.57, "electronic_permittivity": 6.59, "refractive_index_at_589_nm": 2.85, "refractive_index_at_589_nm_by_polarisation": {"across c": 2.93, "along c": 2.67}, "birefringence_at_long_wavelengths": 0.152, "birefringence_at_589_nm": 0.258, "abbe_number": null, "onset_of_direct_absorption_at_1_per_μm_eV": 2.97, "onset_above_band_gap_eV": 1.13, "onset_of_direct_absorption_at_10_per_μm_eV": 3.1, "direct_absorption_at_589_nm_per_μm": 0, "efficiency_of_an_ideal_solar_cell_0.5_μm_thick_by_direct_absorption_percent": 2.7}, "ground_state": {"method": "r²SCAN+rVV10", "program": "dft", "energy_above_hull_meV_per_atom": 0, "magnetic_order": "none"}, "notes_on_the_results": {"notes": ["Every transition is moved up by 0.48 eV, which makes the least direct gap 2.97 eV, as in HSE06. The band gap in HSE06 is 1.84 eV, and without phonons nothing is absorbed between the two.", "The transition across r²SCAN+rVV10's least direct gap, at Γ, is allowed: its Kane energy 2|p|²/m is 2.85 eV, as a mean over polarisations (4.2 across c and 0.21 along c). Several states lie at each end, and the Kane energy is summed over those at one end.", "Some polarisation reaches 1 per μm at 2.97 eV, and at 3.11 eV all of them do, a spread of 0.14 eV. By axis, it is first reached at 2.97 eV across c and 3.11 eV along c.", "Up to 10 eV, the mean ε₂, smoothed by 0.1 eV, has peaks of 15 at 3.3 eV, 11 at 5.3 eV and 3.7 at 9.1 eV.", "The mean index rises by 0.3122 from 656 to 486 nm, for an Abbe number of 5.9, which doesn't count, since with phonons the crystal would absorb some of that light across its indirect gap.", "Sunlight (AM1.5G) offers 18.4 mA/cm² above the band gap of 1.84 eV, of which a film 500 nm thick on a mirror, with no reflection at its front, absorbs 2.0 by direct transitions. With only the radiative loss of a perfect absorber with that gap, a film's efficiency would be 2.7%. With so indirect a gap a real film also absorbs with a phonon's help, as silicon does, and could be far more efficient.", "Spin–orbit coupling, which is left out, narrows the least direct gap by 0.33 eV, and may move the onsets by as much. A solar cell's efficiency could be far from this one."]}, "run_times": {"this_property": ["HSE06 single point with band energies (4 atoms, 108 k-points, bands at 2 k-points): 8 s on 16 vCPUs (AMD EPYC).", "r²SCAN+rVV10 single point with independent-particle optics (4 atoms, 196 k-points, 54 bands, k·p interpolation between the k-points): 38 s on 4 vCPUs (Intel Xeon).", "r²SCAN+rVV10 single point with independent-particle optics (4 atoms, 196 k-points, 1 k-point for the optics, 14 empty bands): 10 s on 4 vCPUs (AMD EPYC).", "Together these used 5.3 vCPU-minutes."]}}